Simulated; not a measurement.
{"formula": "Hg2AsCl2", "space_group": "C2/m", "property": "effective masses", "method": {"name": "r²SCAN+rVV10 without spin–orbit coupling or phonons, as the bare bands' conductivity masses, averaged over each edge's carriers at 300 K", "program": "The DFT code and BoltzTraP2 26.3.1", "known_error": "In our tests against HSE06 with spin–orbit coupling, r²SCAN's mean masses were 8% off for the electrons of 12 semiconductors and 13% off for the holes of nine, which were mostly too light."}, "notes": ["A carrier's mass is the harmonic mean over directions.", "The distance to the next band is the least at one k-point, among the states within 0.1 eV of the edge.", "Spin–orbit coupling on its heavy atoms can change the masses markedly.", "Coordinates of k are in the reciprocal axes of the conventional cell.", "The remaining notes are on the crystal's structure and ground state.", "The gap in r²SCAN+rVV10 is typically 20 to 30% too narrow, by our tests."], "structure": {"cell": {"a": 14.029, "b": 8.231, "c": 8.862, "beta": 97.2}, "sites": [["Hg", "4i", 0.2185, 0, 0.4793], ["Hg", "4i", 0.2775, 0, 0.9583], ["Hg", "8j", 0.0183, 0.247, 0.7561], ["As", "4i", 0.0423, 0, 0.3898], ["As", "4i", 0.4442, 0, 0.0919], ["Cl", "4i", 0.1103, 0, 0.0148], ["Cl", "4i", 0.3913, 0, 0.5198], ["Cl", "8j", 0.2313, 0.2247, 0.7389]], "relaxed_in": "r²SCAN+rVV10", "starting_structure": "a measured one from the Crystallography Open Database"}, "values": {"electron_mass_mₑ": 0.31, "electron_masses_by_direction_mₑ": {"at 13° from the normal to the bc plane": 0.28, "along b": 0.3, "at 13° from c": 0.36}, "electron_density_of_states_mass_mₑ": 0.48, "effective_density_of_conduction_states_at_300_K_per_cm3": 8.3e+18, "conduction_bottom_at": "near k = (0.35, 0, −0.37)", "distance_to_the_next_conduction_band_eV": 0.59, "hole_mass_mₑ": 1.4, "hole_masses_by_direction_mₑ": {"along c": 0.99, "along b": 1.1, "normal to the bc plane": 4.1}, "hole_density_of_states_mass_mₑ": 2.3, "effective_density_of_valence_states_at_300_K_per_cm3": 8.5e+19, "valence_top_at": "Γ", "distance_to_the_next_valence_band_eV": 0.0}, "ground_state": {"method": "r²SCAN+rVV10", "program": "dft", "energy_above_hull_meV_per_atom": 0, "magnetic_order": "none"}, "run_times": {"this_property": ["r²SCAN+rVV10 single point with band energies, 6 runs (20 atoms, 18 k-points): from 13 s (bands at 39 k-points) to 61 s (bands at 320 k-points) on 16 vCPUs (AMD EPYC), summing to 3.6 min.", "r²SCAN+rVV10 single point with band energies (20 atoms, 18 k-points, bands at 1 k-point): 18 s on 4 vCPUs (AMD EPYC).", "BoltzTraP2, band interpolation and Boltzmann transport (20 atoms, 6 bands, 584 irreducible k-points): 24 s on 4 vCPUs (Intel Xeon).", "Together these used 61 vCPU-minutes."]}}